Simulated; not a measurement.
{"formula": "MnTe5", "space_group": "Cmmm", "property": "magnetic ground state among collinear orders", "method": {"name": "r²SCAN+rVV10", "program": "dft", "known_error": "On metals of V to Ni other than oxides and halides in our tests, it told rightly whether a magnet has a net moment or is an antiferromagnet in 82 of 96, made strong magnets' net moments 14% too large on average, and gave moments to 13 of 22 that have no magnetic order. Its competing phases and elements may have used any of our builds. Put on one zero, their energies agreed within 0.13 meV per atom in nine of ten, but about one magnetic run in fifty ended in another state."}, "notes": ["The moments are spins alone, and a site's is that within a sphere whose radius is about 0.4 of its atom's shortest bond.", "A label such as Te2 counts that element's sites, in the structure's order.", "The values with spin–orbit coupling rest on a further run, with no atom moved and the spins started along c. All the others leave it out.", "Plain r²SCAN's moments in the antiferromagnetic metals that we tested were about right where the measured ones are large, but 1 to 2 μB too high where those are about 2 μB or less. Plain r²SCAN also gives moments, small or large, to many metals that have no magnetic order."], "caution": "Some of these results are doubtful; see the notes after them.", "values": {"magnetic_order": "antiferromagnetic", "kind_of_order_is_decided_in_this_method": true, "net_moment_μB_per_formula_unit": 0.0, "site_moments_μB": {"Mn": [4.21, -4.21], "Te2": [0.12, -0.12]}, "with_spin_orbit": {"sizes_of_spin_moments_μB": {"Mn": 4.22}}, "without_it_on_the_same_k_points": {"sizes_of_spin_moments_μB": {"Mn": 4.22}}, "list_of_orders": [{"order": "the ground state's order (spins opposed in none of the Mn–Mn pairs at 4.10 Å, all at 6.12 Å and none at 7.53 Å)", "energy_meV_per_magnetic_atom": -15.8}, {"order": "parallel spins", "energy_meV_per_magnetic_atom": 0}, {"order": "spins opposed in all of the Mn–Mn pairs at 4.10 Å, all at 6.12 Å and half at 7.53 Å", "energy_meV_per_magnetic_atom": 10.4}, {"order": "spins opposed in none of the Mn–Mn pairs at 4.10 Å, all at 6.12 Å and all at 7.53 Å", "energy_meV_per_magnetic_atom": 17.8}]}, "structure": {"cell": {"a": 4.103, "b": 14.652, "c": 6.112}, "sites": [["Mn", "2a", 0, 0, 0], ["Te", "2d", 0, 0, 0.5], ["Te", "4i", 0, 0.3683, 0], ["Te", "4j", 0, 0.3501, 0.5]], "relaxed_in": "r²SCAN+rVV10", "starting_structure": "a calculated one from the Alexandria database"}, "ground_state": {"method": "r²SCAN+rVV10", "program": "dft", "energy_above_hull_meV_per_atom": 56}, "notes_on_the_results": {"notes": ["By their coarse meshes of k-points, the list's energies can be several meV off.", "In a separate calculation of its elastic constants at 0 K, a strain lowered the structure's energy, so it came out mechanically unstable. These values are for it undistorted.", "Spins are parallel out to 4.10 Å, and opposed in all of the Mn–Mn pairs at 6.11 Å and in all at 7.36 Å. The spins form alternating (001) layers, 6.1 Å apart. The pairs that Te bridges at over 140° are Mn–Te–Mn at 6.11 Å (180°), all opposed.", "This is the lowest state found from six collinear starts. The list's distances and energies, per Mn, are from rougher runs with fewer k-points, on the structure to which parallel spins first relaxed. With the two compared states relaxed and with the full k-points, this state lies 22 meV per Mn below parallel spins. The list leaves out further states, from +38 up."]}}